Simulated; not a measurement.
{"conductor": "TiN (rock salt)", "space_group": "Fm-3m (225)", "shape": "a free-standing (110) film", "atoms_in_the_bare_cut's_repeat": "Ti5N5", "nominal_thickness_nm_at_r²SCAN's_lattice": 0.75, "series": ["The (110) films of TiN (rock salt)", "Conductors' bare films of about 0.7 nm in thickness"], "about": "The ballistic conductance counts the channels that are open along the current, with the atoms at rest. It's the most that this perfect periodic structure could pass, with ideal contacts, and isn't a resistivity: a real line conducts far less once it's longer than a mean free path, and roughness can scatter its surface's states most.", "method": "Plane-wave PAW DFT in VASP, in r²SCAN, PBEsol and RPBE, at 450 eV, with the datasets N and Ti_pv, about 15 Å of vacuum and no dipole correction. The structure is r²SCAN's, and in PBEsol and RPBE it's scaled evenly to that method's own bulk volume, without being relaxed again. The self-consistent run, which gives the work function, has a Gaussian smearing of 0.06 eV, and k-points that span 60 Å or more. In its fixed potential we took the bands and their slopes at 1333 k-points in r²SCAN, on a mesh that is 3 times as fine near the Fermi level. Our own script then continued each level linearly across its cell of that mesh, found the chemical potential at 300 K, and averaged the number of open channels over the electrons' energies. The bulk's values are calculated likewise, along the same direction. The nominal thickness is that of a layer that holds the conductor's atoms at the bulk's mean volume for an atom. The excess energy is at 0 K, over as much of the bulk crystal as its atoms make. 1 fΩ m² is 10⁻¹⁵ Ω m², and one quantum is 77.5 µS.", "structure_found_by": "It's a flat cut through the crystal. It keeps r²SCAN's bulk lattice along its plane, in the shortest repeat. PBEsol relaxed all its atoms, both as cut and from a shaken start with no symmetry. The shaken one ended no lower, to within 5 meV, so r²SCAN then relaxed the other. Longer repeats and other packings weren't searched, so it needn't be the lowest form, and a real film might reconstruct or break up. r²SCAN's relaxation has 0.1 eV of smearing, and k-points that span 40 Å or more. With those it also tried a start with parallel moments and one with mixed signs. No moment of 0.1 μB stayed that lowers the cell by 3 meV. r²SCAN's final run at that structure had no spin and a conductance along [1-10] of 0.868 per fΩ m². Another start ended 5 meV lower, with a largest moment of 0.24 μB and a conductance along [1-10] of 0.863 per fΩ m². We then relaxed it once more, from that other start, with the final run's settings, and with each stage taking the last one's density. It then lay 9 meV below the first of those two states. The results are all at this last structure, where the other methods start from its moments, and take a start from larger ones only if it ends over 3 meV lower. Another magnetic order may be lower still.", "tests": "Our sums gave free electrons' exact conductance within 1% in one, two and three dimensions, but they can miscount at a node or a small gap, usually upwards, unless the mesh there is very fine. Several metals' bulk conductances are within about 1% of those that a second code, our DFT code, gave by another method, and CoSi's and CuAl2's within 3%. A finer mesh moved most tested bulks' by at most about 1%. In seven films, of Cu, Ru, Mo, NiAl, MoP, CoSi and NbAs, a cutoff of 600 eV, 5 Å more vacuum, denser k-points or a finer mesh for the bands moved r²SCAN's conductance by at most 1.1%, its excess energy by 0.4% and its work function by 0.03 eV (0.7%). ", "lab_check": "The conductance hasn't been checked against measurements. The work functions missed our check, on 24 clean faces of ten elements, in films of 1.5 nm or more, against Derry, Kern and Worth's recommended values (as arXiv:1902.07811 quotes them). On average r²SCAN's were 0.28 eV (5.9%) off, PBEsol's 0.20 eV (4.2%) and RPBE's 0.41 eV (8.7%), mostly too low, where our mark was 5%. Their changes between faces were 38 to 43% off, against a mark of 35%, though about 89% had the right sign.", "doubts": ["Some of these results are doubtful; see the notes after them."], "results": {"r²SCAN": {"ballistic_conductance_along": {"[1-10]": {"in_quanta_of_2e2_over_h_per_nm_of_width": 7.94, "per_area_of_the_cross_section_per_fOhm_m2": 0.822, "the_bulk's_per_fOhm_m2": 1.26, "over_the_bulk's": 0.654, "quanta_with_the_chemical_potential_shifted_by_eV": {"-0.2": 7.87, "-0.1": 8.06, "+0.1": 8.06, "+0.2": 8.46}, "percent_in_the_up_spin": 52, "conductivity_over_the_bulk's_if_all_states_had_one_lifetime": 0.435}, "[001]": {"in_quanta_of_2e2_over_h_per_nm_of_width": 9.21, "per_area_of_the_cross_section_per_fOhm_m2": 0.953, "the_bulk's_per_fOhm_m2": 1.13, "over_the_bulk's": 0.847, "quanta_with_the_chemical_potential_shifted_by_eV": {"-0.2": 7.65, "-0.1": 8.35, "+0.1": 10.3, "+0.2": 11.4}, "percent_in_the_up_spin": 49, "conductivity_over_the_bulk's_if_all_states_had_one_lifetime": 0.589}}, "density_of_states_at_the_chemical_potential_per_eV_and_atom_of_the_conductor": 0.473, "the_bulk's_density_of_states": 0.409, "work_function_eV": 3.06, "excess_energy_eV_per_atom": 0.474, "excess_energy_per_nominal_surface_J_m2": 3.0, "moments_in_the_atoms'_spheres_muB": {"least": -0.03, "most": 0.36, "sum": 0.65}}, "PBEsol": {"lengths_scaled_by": 0.9933, "ballistic_conductance_along": {"[1-10]": {"in_quanta_of_2e2_over_h_per_nm_of_width": 8.97, "per_area_of_the_cross_section_per_fOhm_m2": 0.935, "the_bulk's_per_fOhm_m2": 1.27, "over_the_bulk's": 0.737, "quanta_with_the_chemical_potential_shifted_by_eV": {"-0.2": 8.2, "-0.1": 8.22, "+0.1": 9.49, "+0.2": 8.92}, "conductivity_over_the_bulk's_if_all_states_had_one_lifetime": 0.449}, "[001]": {"in_quanta_of_2e2_over_h_per_nm_of_width": 8.33, "per_area_of_the_cross_section_per_fOhm_m2": 0.868, "the_bulk's_per_fOhm_m2": 1.13, "over_the_bulk's": 0.766, "quanta_with_the_chemical_potential_shifted_by_eV": {"-0.2": 8.46, "-0.1": 8.05, "+0.1": 9.12, "+0.2": 10.6}, "conductivity_over_the_bulk's_if_all_states_had_one_lifetime": 0.466}}, "density_of_states_at_the_chemical_potential_per_eV_and_atom_of_the_conductor": 0.572, "the_bulk's_density_of_states": 0.404, "work_function_eV": 3.03, "excess_energy_eV_per_atom": 0.477, "excess_energy_per_nominal_surface_J_m2": 3.06, "moments_in_the_atoms'_spheres_muB": "none"}, "RPBE": {"lengths_scaled_by": 1.0095, "ballistic_conductance_along": {"[1-10]": {"in_quanta_of_2e2_over_h_per_nm_of_width": 8.69, "per_area_of_the_cross_section_per_fOhm_m2": 0.891, "the_bulk's_per_fOhm_m2": 1.23, "over_the_bulk's": 0.724, "quanta_with_the_chemical_potential_shifted_by_eV": {"-0.2": 7.63, "-0.1": 8.08, "+0.1": 8.72, "+0.2": 8.66}, "percent_in_the_up_spin": 53, "conductivity_over_the_bulk's_if_all_states_had_one_lifetime": 0.453}, "[001]": {"in_quanta_of_2e2_over_h_per_nm_of_width": 8.39, "per_area_of_the_cross_section_per_fOhm_m2": 0.86, "the_bulk's_per_fOhm_m2": 1.1, "over_the_bulk's": 0.783, "quanta_with_the_chemical_potential_shifted_by_eV": {"-0.2": 7.92, "-0.1": 8.07, "+0.1": 9.42, "+0.2": 10.9}, "percent_in_the_up_spin": 48, "conductivity_over_the_bulk's_if_all_states_had_one_lifetime": 0.497}}, "density_of_states_at_the_chemical_potential_per_eV_and_atom_of_the_conductor": 0.553, "the_bulk's_density_of_states": 0.44, "work_function_eV": 2.87, "excess_energy_eV_per_atom": 0.391, "excess_energy_per_nominal_surface_J_m2": 2.42, "moments_in_the_atoms'_spheres_muB": {"least": -0.01, "most": 0.17, "sum": 0.31}}}, "agreement_on_the_conductance_per_area": {"[1-10]": {"range_across_methods_as_percent_of_their_mean": 13, "it_is": "below the bulk's in every method"}, "[001]": {"range_across_methods_as_percent_of_their_mean": 10, "it_is": "below the bulk's in every method"}}, "inside_the_film": {"about": "In r²SCAN. The shares of the conductance along [1-10] weigh each state by its projections on the atoms' spheres, which favour d orbitals.", "layers": 5, "spacings_of_the_top_layers_in_the_bulk_and_here_A": [[1.497, 1.335], [1.497, 1.562], [1.497, 1.562]], "percent_of_the_conductance_by_layer_from_the_top": [["TiN", 26.7], ["TiN", 15.3], ["TiN", 16.0], ["TiN", 15.3], ["TiN", 26.7]]}, "structure_in_r²SCAN": {"repeat_A": [[2.9943, 0.0, 0.0], [0.0, 4.2346, 0.0]], "currents'_directions": {"[1-10]": [1.0, 0.0, 0.0], "[001]": [0.0, 1.0, 0.0]}, "atoms_A": [["N", 0.0, 2.117, 7.546], ["Ti", 0.0, 0.0, 7.66], ["N", 1.497, 0.0, 8.98], ["Ti", 1.497, 2.117, 8.896], ["N", 0.0, 2.117, 10.5], ["Ti", 0.0, 0.0, 10.5], ["N", 1.497, 0.0, 12.02], ["Ti", 1.497, 2.117, 12.104], ["N", 0.0, 2.117, 13.454], ["Ti", 0.0, 0.0, 13.34]], "their_moments_muB": [-0.02, 0.36, -0.02, 0.02, 0.0, -0.03, -0.02, 0.02, -0.02, 0.36]}, "notes_on_the_results": {"doubts": ["It has moments in r²SCAN, unlike the bulk in these runs. r²SCAN tends to overestimate a metal's moments, so they may be too large or spurious.", "The methods differ by over half on the largest moment, which is part of their spread.", "In r²SCAN two starts ended in different states of the spins, and this is the lowest that we found."]}, "run_times": ["r²SCAN relaxation of a bulk crystal, in VASP, 2 runs (2 atoms): 19 to 41 s each on 16 vCPUs (AMD EPYC).", "r²SCAN bands of a bulk crystal, in VASP (2 atoms): 343 s on 16 vCPUs (Intel Xeon).", "PBEsol relaxation of a bulk crystal, in VASP, 2 runs (2 atoms): 12 to 13 s each on 16 vCPUs (AMD EPYC, Intel Xeon).", "PBEsol bands of a bulk crystal, in VASP (2 atoms): 87 s on 16 vCPUs (Intel Xeon).", "RPBE relaxation of a bulk crystal, in VASP, 2 runs (2 atoms): 11 to 15 s each on 16 vCPUs (AMD EPYC, Intel Xeon).", "RPBE bands of a bulk crystal, in VASP (2 atoms): 105 s on 16 vCPUs (Intel Xeon).", "PBEsol relaxation of a film, in VASP, 2 runs (10 atoms): 155 to 270 s each on 16 vCPUs (AMD EPYC, Intel Xeon).", "r²SCAN relaxation of a film, in VASP (10 atoms): 347 s on 16 vCPUs (AMD EPYC).", "r²SCAN single point of a film, in VASP, 4 runs (10 atoms): 527 to 2,266 s each on 16 vCPUs (AMD EPYC).", "r²SCAN bands of a film, in VASP, 2 runs (10 atoms): 8,663 to 12,473 s each on 16 vCPUs (AMD EPYC, Intel Xeon).", "r²SCAN single point of a bulk crystal, in VASP (2 atoms): 114 s on 16 vCPUs (AMD EPYC).", "PBEsol bands of a film, in VASP, 2 runs (10 atoms): 2,458 to 3,297 s each on 16 vCPUs (AMD EPYC, Intel Xeon).", "PBEsol single point of a bulk crystal, in VASP (2 atoms): 30 s on 16 vCPUs (AMD EPYC).", "RPBE bands of a film, in VASP, 2 runs (10 atoms): 1,536 to 3,221 s each on 16 vCPUs (Intel Xeon).", "RPBE single point of a bulk crystal, in VASP (2 atoms): 55 s on 16 vCPUs (AMD EPYC).", "r²SCAN relaxation and then bands of a film, in VASP (10 atoms): 13,366 s on 16 vCPUs (AMD EPYC).", "PBEsol single point of a film, in VASP (10 atoms): 264 s on 16 vCPUs (Intel Xeon).", "RPBE single point of a film, in VASP (10 atoms): 270 s on 16 vCPUs (AMD EPYC)."]}